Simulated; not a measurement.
{"reaction": "SiHMe(OEt)2 + NH3 → SiHMe(NH2)(OEt) + EtOH", "what": "Exchange of OEt in diethoxy(methyl)silane (DEMS) with NH3, in the gas", "ligands": {"Me": "methyl", "OEt": "ethoxo", "NH2": "amido"}, "about": "Each species is calculated as one uncharged molecule in vacuum, in its lowest form found, whatever its form in a real solid, liquid or vapour. Molecules are chosen to fill series, and some have never been made.", "series": ["Exchange of OEt in SiHMe(OEt)2 with a co-reactant, in the gas"], "method": {"program": "The DFT code, in Gaussian basis sets, with all electrons and scalar relativity (X2C).", "structures": "Shapes, conformers and spins were searched with the learned potential OrbMol-v2. The lowest few of each spin were then relaxed in PBE0-D3(BJ), which also gave the harmonic vibrations. That used x2c-TZVPPall on C and H, and the energies' basis on other atoms.", "energies": "Single points on those structures, each with a search for lower electronic states, in x2c-TZVPPall (quadruple zeta from K on) with added diffuse functions, and with no counterpoise correction. Open shells are unrestricted, and so is a singlet where that lowers it. Each species has the spin that is lowest in ωB97M-V, which is the main method. ωB97M(2) is a double hybrid.", "CCSD(T)": "On restricted Hartree–Fock orbitals, in x2c-TZVPPall, plus MP2's change on going to x2c-QZVPPall with added diffuse functions. Hf to Hg instead have cc-pwCVTZ-PP and cc-pwCVQZ-PP, with core potentials. The valence is correlated, with any shells just under it, and the rest is frozen. It isn't extrapolated to a complete basis.", "thermal_terms": "An ideal gas at 1 bar, of rigid rotors with PBE0-D3(BJ)'s unscaled harmonic vibrations. The entropy of modes under about 100 cm⁻¹ is damped by Grimme's formula. Only one conformer counts, so entropies and free energies of floppy molecules are rough. All the methods share these terms, and the spin–orbit shift.", "charges_and_bond_orders": "Intrinsic charges and spin populations come from the DFT code's own form of intrinsic atomic orbitals, and bond orders are Wiberg–Mayer indices in similar orbitals.", "spin_orbit_coupling": "Only degenerate radicals' first-order lowering is counted, from their PBE0 orbitals, or for a free atom from the DFT code's built-in PBE atom."}, "check_against_measurements": "This reaction counts as unchecked, as the check had too few cases like it. On 30 measured exchange enthalpies (nearly all the mean, per ligand, of replacing all of a centre's halides, methyls or hydrides with HF or water), ωB97M-V is off by a mean of 5 kJ/mol (11%), and passes the marks that were set beforehand.", "check_of_the_search": "Of 139 random reactions that were searched again, with 2.5 times the effort and other random starts, 0 of 263 species and 2 of 32 saddles came out over 4 kJ/mol lower. The largest fall in a barrier was 41 kJ/mol (13%). The reaction enthalpies moved by a mean of 0.1 kJ/mol (0.04%). That leaves out 1 whose repeat hadn't ended.", "products_less_reactants": {"enthalpy_at_298_K_kJ_per_mol": {"ωB97M-V": 48.0, "PBE0-D3(BJ)": 44.6, "r²SCAN-D4": 48.9, "ωB97M(2)": 48.2, "CCSD(T)": 50.4}, "agreement": "The 5 values agree on its sign. They span 6 kJ/mol, or 12% of ωB97M-V's.", "its_parts_kJ_per_mol": {"ωB97M-V electronic energy": 49.4, "spin–orbit shift": 0.0, "PBE0-D3(BJ) zero-point energy": 0.5, "heating to 298 K": -1.9}, "PBE0-D3(BJ)_entropy_at_298_K_J_per_mol_K": 28, "ωB97M-V_Gibbs_energy_at_1_bar_kJ_per_mol": {"298 K": 40, "500 K": 32, "700 K": 24}, "D3(BJ)_dispersion's_part_of_PBE0's_value_kJ_per_mol": 6.0}, "barrier": {"path": "One step, in the reactant's spin, in which one molecule of the co-reactant binds to the centre, and passes a hydrogen to the leaving ligand's donor atom. No other mechanism was searched, and one may be faster. Any complex of the two reactants isn't calculated here. Where a Lewis acid meets a base such as NH3 or H2O, the barrier from their complex can be higher by 100 kJ/mol or more.", "search": "It's the lowest found in 40 tries with the learned potential OrbMol-v2, refined in PBE0-D3(BJ). Only the potential's own saddle, which lies close by, was followed downhill to both sides.", "check_against_measurements": "This kind of step is unchecked, as the check had no such case. A check on 9 measured activation energies (of β-hydride elimination from alkyls of B, Al and Ga, and of the decay of SiH4, Si2H6 and GeH4) missed its marks, as only 5 gave a saddle in PBE0. With ωB97M-V added for such saddles, 9 of the same cases give one, and ωB97M-V is off by a mean of 10 kJ/mol (6.3%), and most on Si2H6, whose saddle lies under its products. Its changes between like molecules are 83% off, and too few are clear for a verdict.", "from_the_separate_reactants_to_the_saddle_without_tunnelling": {"enthalpy_at_298_K_kJ_per_mol": {"ωB97M-V": 113.4, "PBE0-D3(BJ)": 100.7, "r²SCAN-D4": 102.6, "ωB97M(2)": 116.8, "CCSD(T)": 119.7}, "agreement": "The 5 values agree on its sign. They span 19 kJ/mol, or 17% of ωB97M-V's.", "its_parts_kJ_per_mol": {"ωB97M-V electronic energy": 120.3, "spin–orbit shift": 0.0, "PBE0-D3(BJ) zero-point energy": -1.7, "heating to 298 K": -5.2}, "PBE0-D3(BJ)_entropy_at_298_K_J_per_mol_K": -163, "ωB97M-V_Gibbs_energy_at_1_bar_kJ_per_mol": {"298 K": 162, "500 K": 196, "700 K": 229}, "D3(BJ)_dispersion's_part_of_PBE0's_value_kJ_per_mol": -8.7}, "saddle_in_PBE0-D3(BJ)": {"imaginary_wavenumber_cm⁻¹": 1100, "breaking": [{"bond": "N–H", "length_Å": 1.232, "order": 0.48}, {"bond": "Si–O", "length_Å": 2.027, "order": 0.35}], "forming": [{"bond": "O–H", "length_Å": 1.249, "order": 0.36}, {"bond": "Si–N", "length_Å": 1.858, "order": 0.63}], "moving_hydrogen's_intrinsic_charge_e": 0.35, "centre's_intrinsic_charge_e": 1.32, "atoms_Å": "Si 0.000 0.000 0.000; H 1.479 -0.202 -0.071; C -0.751 0.974 1.403; H -0.944 2.010 1.122; H -1.692 0.518 1.719; H -0.091 0.953 2.272; C 0.662 2.668 -2.881; C 0.692 2.147 -1.464; O -0.141 1.026 -1.345; H -0.356 2.941 -3.166; H 1.297 3.550 -2.984; H 1.016 1.904 -3.576; H 0.369 2.939 -0.772; H 1.725 1.887 -1.185; C 1.766 -1.736 2.800; C 1.180 -2.331 1.539; O 0.008 -1.659 1.166; H 2.659 -2.283 3.109; H 1.038 -1.771 3.613; H 2.047 -0.693 2.638; H 0.946 -3.390 1.699; H 1.926 -2.282 0.732; N -1.140 -1.256 -0.759; H -0.687 -1.933 0.165; H -2.120 -1.008 -0.715; H -0.911 -1.469 -1.721"}}, "rates": {"method": "Transition-state theory for this one path, with no tunnelling or recrossing, for a free precursor molecule in 100 Pa of the co-reactant. It's capped where the step or its reverse would outrun the collisions of hard spheres 5 Å across. Where the two bind by over about 90 kJ/mol, most of the precursor can be held as their complex, and reacts more slowly than this. It's the forward rate alone, in the high-pressure limit, so a small molecule at a reactor's pressure can be far slower, and a surface far faster. The rates aren't checked against measurements, and an error of 10 kJ/mol changes one 8-fold at 300 °C. The methods share their entropies, whose error can be tenfold too, and isn't in the spread.", "200 °C": {"log10_of_the_rate_per_s": {"ωB97M-V": -11.1, "PBE0-D3(BJ)": -9.7, "r²SCAN-D4": -9.9, "ωB97M(2)": -11.5, "CCSD(T)": -11.8}, "spread_across_methods_in_powers_of_ten": 2.1, "in_ωB97M-V": {"set_by": "the saddle", "ΔH_kJ_per_mol": 114, "log10_of_the_prefactor_of_exp(−ΔH/RT)_per_s": 1.4}}, "300 °C": {"log10_of_the_rate_per_s": {"ωB97M-V": -8.9, "PBE0-D3(BJ)": -7.7, "r²SCAN-D4": -7.9, "ωB97M(2)": -9.2, "CCSD(T)": -9.4}, "spread_across_methods_in_powers_of_ten": 1.7, "in_ωB97M-V": {"set_by": "the saddle", "ΔH_kJ_per_mol": 114, "log10_of_the_prefactor_of_exp(−ΔH/RT)_per_s": 1.6}}, "400 °C": {"log10_of_the_rate_per_s": {"ωB97M-V": -7.3, "PBE0-D3(BJ)": -6.3, "r²SCAN-D4": -6.4, "ωB97M(2)": -7.5, "CCSD(T)": -7.7}, "spread_across_methods_in_powers_of_ten": 1.5, "in_ωB97M-V": {"set_by": "the saddle", "ΔH_kJ_per_mol": 115, "log10_of_the_prefactor_of_exp(−ΔH/RT)_per_s": 1.7}}}, "species": [{"species": "SiHMe(OEt)2", "name": "diethoxy(methyl)silane (DEMS)", "formula": "C5H14O2Si", "spin": "singlet", "starts_relaxed": {"by the learned potential": 32, "by DFT, until clearly higher": 3}, "in_PBE0-D3(BJ)": {"bonds_to_the_centre": [{"ligand": "H", "count": 1, "distances_Å": {"Si–H": 1.483}, "bond_order": 0.88, "relaxed_force_constant_N_per_m": 283, "ligand's_intrinsic_charge_e": -0.18}, {"ligand": "Me", "count": 1, "distances_Å": {"Si–C": 1.854}, "bond_order": 0.87, "relaxed_force_constant_N_per_m": 303, "ligand's_intrinsic_charge_e": -0.3}, {"ligand": "OEt", "count": 2, "distances_Å": {"Si–O": 1.643}, "bond_order": 0.77, "relaxed_force_constant_N_per_m": 458, "ligand's_intrinsic_charge_e": -0.46}], "angles_degrees": {"C–Si–H": [113], "C–Si–O": [106, 113], "H–Si–O": [103, 110], "O–Si–O": [112]}, "centre's_charge_e": {"intrinsic": 1.4, "Bader": 3.04}, "dipole_moment_D": 1.0, "highest_filled_level_eV": -7.96, "orbital_gap_eV": 7.8, "zero_point_energy_kJ_per_mol": 493.8, "entropy_at_298_K_J_per_mol_K": 449, "strongest_harmonic_infrared_bands_[cm⁻¹,km/mol]": [[887, 146], [898, 170], [1147, 297], [1159, 141], [2222, 143]], "atoms_Å": "Si 0.000 0.000 0.000; H 0.789 1.248 0.144; C -1.074 -0.366 1.466; H -1.750 0.471 1.650; H -1.687 -1.254 1.299; H -0.472 -0.524 2.362; C -1.792 0.534 -3.500; C -0.605 0.524 -2.570; O -1.027 0.142 -1.274; H -2.551 1.233 -3.147; H -1.486 0.833 -4.505; H -2.243 -0.458 -3.557; H -0.143 1.518 -2.530; H 0.157 -0.174 -2.935; C 0.502 -3.017 -1.652; C 0.914 -2.543 -0.276; O 1.145 -1.149 -0.242; H 0.388 -4.103 -1.660; H 1.259 -2.746 -2.390; H -0.448 -2.570 -1.950; H 1.846 -3.027 0.027; H 0.153 -2.823 0.463"}}, {"species": "NH3", "name": "ammonia", "formula": "H3N", "smiles": "N", "spin": "singlet"}, {"species": "SiHMe(NH2)(OEt)", "name": "amino(ethoxy)(methyl)silane", "formula": "C3H11NOSi", "spin": "singlet", "starts_relaxed": {"by the learned potential": 32, "by DFT, until clearly higher": 3}, "in_PBE0-D3(BJ)": {"bonds_to_the_centre": [{"ligand": "H", "count": 1, "distances_Å": {"Si–H": 1.49}, "bond_order": 0.88, "relaxed_force_constant_N_per_m": 274, "ligand's_intrinsic_charge_e": -0.19}, {"ligand": "Me", "count": 1, "distances_Å": {"Si–C": 1.853}, "bond_order": 0.89, "relaxed_force_constant_N_per_m": 307, "ligand's_intrinsic_charge_e": -0.29}, {"ligand": "NH2", "count": 1, "distances_Å": {"Si–N": 1.713}, "bond_order": 0.9, "relaxed_force_constant_N_per_m": 409, "ligand's_intrinsic_charge_e": -0.37}, {"ligand": "OEt", "count": 1, "distances_Å": {"Si–O": 1.65}, "bond_order": 0.74, "relaxed_force_constant_N_per_m": 442, "ligand's_intrinsic_charge_e": -0.47}], "angles_degrees": {"C–Si–H": [114], "C–Si–N": [111], "C–Si–O": [105], "H–Si–N": [104], "H–Si–O": [108], "N–Si–O": [115]}, "centre's_charge_e": {"intrinsic": 1.32, "Bader": 3.02}, "dipole_moment_D": 1.37, "highest_filled_level_eV": -7.42, "orbital_gap_eV": 7.19, "zero_point_energy_kJ_per_mol": 374.5, "entropy_at_298_K_J_per_mol_K": 399, "strongest_harmonic_infrared_bands_[cm⁻¹,km/mol]": [[285, 126], [880, 220], [934, 189], [1154, 278], [2191, 145]], "atoms_Å": "Si 0.000 0.000 0.000; H -1.423 -0.318 0.304; C 0.297 1.771 -0.455; H -0.197 2.017 -1.397; H -0.077 2.440 0.322; H 1.365 1.960 -0.582; N 0.842 -0.401 1.437; H 0.523 -1.132 2.048; H 1.821 -0.212 1.563; C 0.727 -2.724 -2.795; C 0.340 -2.259 -1.413; O 0.445 -0.854 -1.340; H 0.655 -3.811 -2.868; H 1.752 -2.428 -3.024; H 0.069 -2.282 -3.545; H 0.994 -2.721 -0.662; H -0.687 -2.572 -1.183"}}, {"species": "EtOH", "name": "ethanol", "formula": "C2H6O", "smiles": "CCO", "spin": "singlet"}], "run_times": ["search over shapes, conformers and spins, with the learned potential OrbMol-v2, 4 runs (4 to 22 atoms): 11 to 78 s each on 4 vCPUs (AMD EPYC).", "PBE0-D3(BJ) relaxations and vibrations, in the DFT code, 2 runs (17 to 22 atoms): 85 to 119 s each on 8 vCPUs (AMD EPYC).", "single points in four functionals, with PBE0's charges and bond orders, in the DFT code, 3 runs (17 to 26 atoms): 69 to 142 s each on 8 vCPUs (AMD EPYC).", "PBE0-D3(BJ) relaxations and vibrations, in the DFT code, 2 runs (4 to 9 atoms): 7 to 13 s each on 4 vCPUs (AMD EPYC).", "single points in four functionals, with PBE0's charges and bond orders, in the DFT code, 2 runs (4 to 9 atoms): 15 to 28 s each on 4 vCPUs (AMD EPYC).", "CCSD(T) in a triple-zeta basis, and MP2 in a quadruple-zeta one, in the DFT code, 2 runs (22 to 26 atoms): 186 to 606 s each on 32 vCPUs (AMD EPYC).", "CCSD(T) in a triple-zeta basis, and MP2 in a quadruple-zeta one, in the DFT code (4 atoms): 3 s on 4 vCPUs (AMD EPYC).", "CCSD(T) in a triple-zeta basis, and MP2 in a quadruple-zeta one, in the DFT code (17 atoms): 76 s on 16 vCPUs (AMD EPYC).", "CCSD(T) in a triple-zeta basis, and MP2 in a quadruple-zeta one, in the DFT code (9 atoms): 7 s on 8 vCPUs (AMD EPYC).", "search for the saddle point, with the learned potential OrbMol-v2 (26 atoms): 830 s on 4 vCPUs (AMD EPYC).", "PBE0-D3(BJ) saddle search and vibrations, in the DFT code (26 atoms): 175 s on 8 vCPUs (AMD EPYC)."]}